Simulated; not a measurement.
{"formula": "Ca2Al2O5", "space_group": "Fmmm", "property": "Bader charges", "method": {"name": "r²SCAN, with Bader's analysis of the density", "program": "our DFT code", "known_error": "In our tests on over 100 crystals, our DFT code's and VASP's mean charges of an element differed by 0.01 e in the median, and by about 0.3 e at most, in perchlorates, where our DFT code's match a calculation with all the electrons."}, "notes": ["A Bader charge is not an oxidation state: in a salt it's usually smaller, and in an alloy it also counts how the atoms share the space.", "Our own script averages the atoms' charges, and gives any maximum of the density on a bond between two like atoms of a non-metal or metalloid to those atoms.", "The remaining notes are on the crystal's structure and ground state.", "The crystal lies 28 meV per atom above another structure of this formula, a measured one (COD 9002389) in space group Ima2.", "The gap in r²SCAN is typically 20 to 30% too narrow, by our tests."], "values": {"mean_charges_e": {"Ca": 1.58, "Al": 2.57, "O": -1.66}, "mean_basin_volumes_Å3": {"Ca": 11.0, "Al": 3.5, "O": 14.6}}, "structure": {"cell": {"a": 7.439, "b": 7.616, "c": 14.447}, "sites": [["Ca", "16m", 0, 0.227, 0.1437], ["Al", "8d", 0.25, 0, 0.25], ["Al", "8g", 0.3232, 0, 0], ["O", "8f", 0.25, 0.25, 0.25], ["O", "8h", 0, 0.3356, 0], ["O", "8i", 0, 0, 0.2619], ["O", "16n", 0.2185, 0, 0.1082]], "relaxed_in": "r²SCAN", "starting_structure": "a calculated one from the Alexandria database"}, "ground_state": {"method": "r²SCAN", "program": "our DFT code", "energy_above_hull_meV_per_atom": 28, "magnetic_order": "none"}, "run_times": {"this_property": ["Our DFT code, r²SCAN single point with Bader charges (18 atoms, 192 k-points): 22 s on 4 vCPUs (AMD EPYC)."]}}